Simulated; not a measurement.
{"fragment": "Ni(CH3CH(CH3)NC(CH3)NC(CH3)CH3)", "formula": "NiC8H16N2", "face": "Ni₂Al₃(10-11)", "about": "Part of a network of reactions for the thermal atomic layer deposition of Ni2Al3 on itself. The slab was cut from the crystal at rev-vdW-DF2's lattice (a = 4.023, c = 4.895 Å), and is 8.5 Å thick, with its lowest 56% of atoms held and Al outermost. In rev-vdW-DF2 it had the lowest surface energy of 27 endings of 9 low-index faces that aren't polar, each in its smallest cell, at chemical potentials midway between those of the film's equilibria with its two neighbouring solids. In rev-vdW-DF2's tests of this slab with Cl, CO and an adatom, a finer k-mesh than the energies' moved an energy of adsorption by up to 0.01 eV (0.9%), a wider cell (where the site was the same) by 0.01 eV (0.9%), and more held layers by 0.04 eV (2.9%), where the percentages are of those energies' mean size.", "method": "Plane-wave PAW DFT. rev-vdW-DF2 made the structures and vibrations, from starts that learned potentials proposed, and r²SCAN+rVV10, optB88-vdW and RPBE are single points on those structures. optB88-vdW is close kin to rev-vdW-DF2, so their agreement shows little, and RPBE has no dispersion, so it binds large fragments too weakly. A star marks what is adsorbed. Each fragment is alone in its cell on a clean face, where a film that grows is crowded and rough. Energies are electronic, with no zero-point energy unless they say so. The slab is Al96Ni48, with its lowest 80 atoms held, in a cell of 1.93 nm² by 27.5 Å, with a dipole correction. Its k-mesh is 2×2 shifted for structures and 3×3 for energies, which are extrapolated from a Gaussian smearing of 0.2 eV. Each energy had a search for lower electronic states. rev-vdW-DF2's also tested for a magnet, and the other methods have spin only where it found one. Free molecules and solids were relaxed in rev-vdW-DF2 too, in cells and meshes of their own, and each method has one cutoff for them and the slab. Atoms count as bonded within 1.22 times the sum of their covalent radii plus 0.1 Å, and hollows of different stacking aren't told apart. Wavenumbers are with the slab held still, so by the reduced mass the stretch of a bond to one of its atoms is too low, by up to about half where that atom is much the lighter.", "search": "The learned potential PET-MAD relaxed 112 starts, which were made by docking it at random sites. It then tried 96 changes to the lowest. Another learned potential relaxed 144 more starts. DFT relaxed 4 of the proposed structures.", "known_errors": ["Against 9 binding energies of H, O and small molecules on Ru, Rh and Ir, derived from measurements, the mean absolute error was 0.33 eV (29% of the mean size) in rev-vdW-DF2, 0.49 (43%) in r²SCAN+rVV10, 0.33 (29%) in optB88-vdW and 0.29 (25%) in RPBE. In rev-vdW-DF2, all of them were too strong. RPBE's error is mostly that of NH₃ and two alkanes, which it binds too weakly or not at all. In rev-vdW-DF2, 7 differences between them of over 0.2 eV (0.61 on average) were 25% off, and 100% had the right sign. So rev-vdW-DF2 missed our pass mark (0.2 eV and 25%, with differences under 50% off and 85% right in sign). Trends between faces are barely tested. No measured case had a halogen, a precursor or a large ligand, or was on Mo or a compound.", "In all 26 whole reactions that were checked against tabulated enthalpies (of metal halides, carbonyls and RuO₄), all four methods put the way from the gaseous precursor to the film too far uphill, by a mean 1.6 to 1.9 eV a molecule (47% to 57% of the mean size). Their spread doesn't show this error, and how it's shared among the steps is unknown.", "A random 75 early fragments were searched again, about three times as hard and from another seed. In rev-vdW-DF2 that found a state over 0.1 eV lower (3% of a mean formation energy) in 6 of them, by at most 0.8 eV. The larger ones among them had had about 50 to 65 starts on PET-MAD, where later ones have 112."], "first_starts_that_became_something_else_on_PET-MAD": {"Ni* + CH3CH(CH3)NC(CH3)NC(CH3)CH3*": 1}, "formation_energy_eV": {"reaction": "Ni(solid) + 8 CH4(g) + 2 NH3(g) → Ni(CH3CH(CH3)NC(CH3)NC(CH3)CH3)* + 11 H2(g)", "rev-vdW-DF2": 4.58, "r²SCAN+rVV10": 5.56, "optB88-vdW": 4.29, "RPBE": 7.45, "range": "3.16 eV, 58% of their mean size (1.27 eV without RPBE)", "signs": "agree"}, "in_rev-vdW-DF2": {"bonded": "Ni to 4 Al; C to 1 Al; N to 1 Al", "bonds_to_the_slab_Å": {"Ni1–Al(s)": [2.33, 2.34, 2.4, 2.45], "C6–Al(s)": [2.09], "N11–Al(s)": [1.96]}, "own_bonds_Å": {"C2–C6": 1.53, "C6–C7": 1.53, "C6–N11": 1.5, "N11–C12": 1.35, "C12–C13": 1.51, "Ni1–N17": 1.9, "C12–N17": 1.33, "N17–C18": 1.47, "C18–C20": 1.53, "C18–C24": 1.53}, "bader_charge_e": -2.97, "bader_charges_e": {"Ni1": -1.54, "C2": 0.01, "C6": -0.22, "C7": 0.01, "N11": -1.34, "C12": 0.99, "C13": 0.02, "N17": -1.13, "C18": 0.36, "C20": 0.02, "C24": 0.02}, "work_function_eV": {"clean": 3.88, "with_it": 3.46}, "largest_move_of_a_slab_atom_Å": 0.56, "poses_and_their_eV_above_it_on_the_structures_mesh": [["Ni to 4 Al; C to 1 Al; N to 1 Al", 0.0], ["Ni to 4 Al and 1 Ni; C to 1 Al; N to 1 Al", 0.14], ["Ni to 4 Al; C to 1 Al; N to 2 Al", 0.48]], "structure_Å": "Ni1 0.00 0.00 1.48; C2 -1.16 4.32 2.86; H3 -0.19 4.02 2.43; H4 -1.07 4.15 3.95; H5 -1.28 5.40 2.71; C6 -2.31 3.54 2.21; C7 -3.66 3.92 2.85; H8 -3.92 4.96 2.61; H9 -4.47 3.27 2.48; H10 -3.67 3.84 3.95; N11 -2.04 2.07 2.18; C12 -1.69 1.37 3.28; C13 -2.13 1.76 4.66; H14 -1.36 1.53 5.41; H15 -3.05 1.21 4.93; H16 -2.36 2.82 4.73; N17 -0.95 0.27 3.11; C18 -0.73 -0.68 4.22; H19 -1.48 -0.52 5.00; C20 0.67 -0.46 4.81; H21 0.85 -1.16 5.65; H22 1.43 -0.63 4.04; H23 0.79 0.57 5.18; C24 -0.89 -2.12 3.72; H25 -0.14 -2.35 2.95; H26 -1.89 -2.27 3.28; H27 -0.76 -2.83 4.55; Al(s) -1.04 -1.40 -0.06; Al(s) 0.98 1.59 -0.02; Al(s) -1.75 1.32 0.40; Al(s) 1.60 -0.96 0.07; Al(s) -2.34 4.10 0.19"}, "run_times": ["a search for a fragment's poses with the learned potential PET-MAD (171 atoms): 1,941 s on 16 vCPUs (AMD EPYC).", "relaxations with a learned potential, and not DFT (171 atoms): 39 s on one shared H100.", "rev-vdW-DF2 relaxation of a slab, 5 runs (144 to 171 atoms): 128 to 1,358 s each on 16 vCPUs (AMD EPYC, Intel Xeon).", "rev-vdW-DF2 single point on a slab, with a search for lower electronic states, 2 runs (144 atoms): 99 to 707 s each on 16 vCPUs (AMD EPYC, Intel Xeon).", "r²SCAN+rVV10 single point on a slab, with a search for lower electronic states, 2 runs (144 to 171 atoms): 380 to 759 s each on 16 vCPUs (Intel Xeon).", "optB88-vdW single point on a slab, with a search for lower electronic states, 2 runs (144 to 171 atoms): 102 to 187 s each on 16 vCPUs (AMD EPYC, Intel Xeon).", "RPBE single point on a slab, with a search for lower electronic states, 2 runs (144 to 171 atoms): 76 to 289 s each on 16 vCPUs (AMD EPYC, Intel Xeon).", "a run of the DFT code that needed more memory (171 atoms): 417 s on 16 vCPUs (AMD EPYC).", "rev-vdW-DF2 single point on a slab, with a search for lower electronic states (171 atoms): 300 s on 32 vCPUs (AMD EPYC).", "rev-vdW-DF2 force constants of an adsorbate by finite differences in the DFT code, 5 runs (171 atoms): 1,096 to 3,953 s each on 16 vCPUs (AMD EPYC, Intel Xeon)."]}